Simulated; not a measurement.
{"formula": "Ba6Ge2NH", "space_group": "P2_1/c", "property": "Bader charges", "method": {"name": "r²SCAN+rVV10, with Bader's analysis of the density", "program": "our DFT code", "known_error": "In our tests on over 100 crystals, our DFT code's and VASP's mean charges of an element differed by 0.01 e in the median, and by about 0.3 e at most, in perchlorates, where our DFT code's match a calculation with all the electrons."}, "notes": ["A Bader charge is not an oxidation state: in a salt it's usually smaller, and in an alloy it also counts how the atoms share the space.", "Our own script averages the atoms' charges, and gives any maximum of the density on a bond between two like atoms of a non-metal or metalloid to those atoms."], "caution": "The crystal's structure or ground state is in some doubt; see the notes after the results.", "values": {"mean_charges_e": {"Ba": 1.15, "Ge": -2.14, "N": -1.84, "H": -0.76}, "mean_basin_volumes_Å3": {"Ba": 30.9, "Ge": 51.4, "N": 18.5, "H": 13.8}}, "structure": {"cell": {"a": 7.594, "b": 7.769, "c": 13.252, "beta": 124.88}, "sites": [["Ba", "4e", 0.1563, 0.0196, 0.2405], ["Ba", "4e", 0.2394, 0.715, 0.0428], ["Ba", "4e", 0.3291, 0.1982, 0.0456], ["Ge", "4e", 0.2641, 0.0469, 0.7492], ["N", "2a", 0, 0, 0], ["H", "2d", 0.5, 0, 0.5]], "relaxed_in": "r²SCAN+rVV10", "starting_structure": "a calculated one from the Alexandria database"}, "ground_state": {"method": "r²SCAN+rVV10", "program": "our DFT code", "energy_above_hull_meV_per_atom": 0, "magnetic_order": "none"}, "notes_on_the_results": {"notes": ["The remaining notes are on the crystal's structure and ground state.", "At its size, the gap in r²SCAN+rVV10 is typically 20 to 40% too narrow, by our tests, and can be under half the real one."]}, "run_times": {"this_property": ["Our DFT code, r²SCAN+rVV10 single point with Bader charges (20 atoms, 72 k-points): 20 s on 16 vCPUs (Intel Xeon)."]}}